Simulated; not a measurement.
{"material": "amorphous Sr₀.₈Nb₀.₂O₁.₃ on 4H-SiC", "family": "amorphous insulators on GaN and silicon carbide", "design": {"channel": "4H-SiC", "host": "Sr", "guest": "Nb", "share": 0.2, "nitrogen": 0}, "what": "one cell of amorphous Sr₀.₈Nb₀.₂O₁.₃", "formula": "Nb8Sr32O52", "method": "Quenched from the melt with the learned potential PET-MAD, which also gave the vibrations, and relaxed with its cell in r²SCAN (our DFT code). The gap with vibrations is from one snapshot, so its difference from the gap at rest is noisy. A gap is at Γ. It passes over one filled level for every 20 anions, and up to as many empty ones that are spread over fewer than ten atoms. Our DFT code is version 0.2.0, and VASP is version 6.6.1, in our patched build r10. PET-MAD gives forces in two ways, as the gradient of its energy and by a quicker direct prediction, which needn't agree with it. This cell was quenched with the gradient, and the glasses in the method's own check against measurements with the direct forces. The optical permittivity is from r²SCAN in VASP.", "check_against_measurements": {"summary": "Barriers for holes were compared with 18 photoemission values from three groups, mostly of simple oxides on GaN. A change of insulator within one group's values was 0.63 eV off, against 1.03 eV for predicting no change, but among the metal oxides alone it was hardly better than predicting no change. Barriers for electrons failed the same check (1.6 eV off, no better than no change), and oxynitrides, the interface's own dipole and the other properties are unchecked.", "properties": {"barrier for holes": {"bar": "missed, with an error in a change of 0.63 eV, where 0.5 was allowed and predicting no change gives 1.03", "least_change_taken_as_resolved": "0.65 eV"}}, "failed": {"barrier for electrons": "an error in a change of 1.63 eV, against a bar of 0.50 and 1.60 for predicting no change"}}, "known_limit": "Against 12 measured cases on GaN and SiC, ten of this method's conduction edges were within about 0.8 eV, as often high as low. MgO's was about 3 eV too low, and that of an oxide of Al and Ti 1.5 eV too high. So a change in the barrier for electrons between insulators was no better than predicting none.", "caveats": ["By our own rule, a cell is partly crystallised if its cations' strongest Bragg peak is over half a perfect crystal's. Glassy ones have 0.15 to 0.4 of it, and some lie between.", "The hybrid's gaps of these glasses can miss those of real films by about 2 eV either way. Silica's is 9.9 eV against a measured 8.9 (Afanas'ev and Stesmans, 2000), and MgO's barriers on GaN are 2.3 eV for holes and 0.1 for electrons, against a measured 1.2 and 2.8 (Supardan and colleagues, 2019)."], "quench_ps": 14.1, "partly_crystallised": false, "density_g_cm3": 4.328, "optical_permittivity_zz": 3.292, "gap_ev": {"r2scan": 3.181, "hse06": 4.119, "dielectric_dependent_pbe0": 5.302, "dielectric_dependent_pbe0_with_vibrations": 4.965}, "cations": {"Nb": {"anions_around": 4.75, "median_bond_angstrom": 1.931}, "Sr": {"anions_around": 5.719, "median_bond_angstrom": 2.52}}, "largest_force_left_ev_angstrom": 0.015, "structure_from_learned_potential": {"lattice_angstrom": [[11.864, 0.0, 0.0], [0.0, 11.864, 0.0], [0.0, 0.0, 11.864]], "sites_fractional": [["O", 0.2744, 0.2036, 0.9295], ["Nb", 0.0966, 0.8596, 0.9862], ["O", 0.5069, 0.6721, 0.4113], ["O", 0.2527, 0.4085, 0.9944], ["O", 0.5184, 0.0254, 0.1184], ["O", 0.2248, 0.3969, 0.7125], ["O", 0.9189, 0.7614, 0.2536], ["Sr", 0.9324, 0.9121, 0.3975], ["Sr", 0.3324, 0.3155, 0.552], ["Sr", 0.1048, 0.2989, 0.8469], ["O", 0.5564, 0.0305, 0.6172], ["O", 0.7351, 0.0323, 0.0404], ["Sr", 0.1418, 0.8175, 0.7043], ["Nb", 0.5258, 0.5209, 0.4516], ["Sr", 0.65, 0.4827, 0.7157], ["O", 0.5873, 0.6734, 0.6738], ["O", 0.9498, 0.9228, 0.6838], ["Sr", 0.3037, 0.7516, 0.4315], ["O", 0.5308, 0.345, 0.1336], ["Sr", 0.1523, 0.5772, 0.9409], ["Sr", 0.0579, 0.2176, 0.3924], ["O", 0.4274, 0.2002, 0.6914], ["O", 0.7259, 0.9018, 0.4347], ["O", 0.2659, 0.3476, 0.2062], ["O", 0.6171, 0.1761, 0.3581], ["Sr", 0.2076, 0.0034, 0.2771], ["O", 0.4346, 0.4328, 0.3612], ["O", 0.8335, 0.4235, 0.6693], ["Sr", 0.6093, 0.1908, 0.026], ["O", 0.1549, 0.0381, 0.6332], ["Sr", 0.9386, 0.4202, 0.1284], ["Sr", 0.5849, 0.704, 0.8712], ["Sr", 0.8199, 0.2914, 0.8234], ["O", 0.6787, 0.4979, 0.4221], ["O", 0.4834, 0.4653, 0.5932], ["O", 0.9796, 0.9578, 0.0088], ["Sr", 0.3475, 0.0142, 0.9704], ["O", 0.1128, 0.3968, 0.5084], ["Nb", 0.0055, 0.0648, 0.6592], ["O", 0.7175, 0.8333, 0.9428], ["O", 0.6387, 0.8262, 0.1774], ["Nb", 0.1551, 0.5157, 0.6191], ["O", 0.9733, 0.1514, 0.7881], ["O", 0.2738, 0.5653, 0.5271], ["Sr", 0.3869, 0.8006, 0.1707], ["O", 0.5378, 0.0521, 0.8738], ["Sr", 0.9138, 0.5856, 0.7744], ["O", 0.0674, 0.7086, 0.0852], ["O", 0.9036, 0.3271, 0.3145], ["O", 0.0232, 0.754, 0.882], ["O", 0.2147, 0.8847, 0.0988], ["Sr", 0.3957, 0.487, 0.1155], ["Sr", 0.5728, 0.8289, 0.5591], ["O", 0.3423, 0.8197, 0.6159], ["O", 0.39, 0.914, 0.3493], ["O", 0.7463, 0.5813, 0.8811], ["O", 0.4841, 0.8393, 0.9916], ["Sr", 0.3895, 0.635, 0.6967], ["Sr", 0.727, 0.1019, 0.5151], ["O", 0.191, 0.6194, 0.7453], ["O", 0.7703, 0.5557, 0.1577], ["Sr", 0.424, 0.2246, 0.2776], ["Sr", 0.8507, 0.7053, 0.0377], ["Sr", 0.2141, 0.4788, 0.3426], ["O", 0.2906, 0.1312, 0.1417], ["Nb", 0.0721, 0.705, 0.2483], ["Sr", 0.9108, 0.1204, 0.1263], ["O", 0.0345, 0.5616, 0.2962], ["Nb", 0.6186, 0.9142, 0.0485], ["O", 0.1177, 0.8118, 0.3608], ["Sr", 0.5796, 0.9825, 0.3116], ["Nb", 0.2243, 0.2606, 0.0758], ["Sr", 0.6636, 0.4612, 0.0156], ["O", 0.9971, 0.4593, 0.9103], ["Sr", 0.9066, 0.4593, 0.4788], ["O", 0.1895, 0.9153, 0.8735], ["O", 0.6006, 0.2858, 0.8264], ["O", 0.731, 0.1251, 0.728], ["O", 0.4727, 0.5345, 0.9147], ["O", 0.789, 0.2949, 0.0503], ["Sr", 0.7284, 0.6891, 0.3036], ["O", 0.2486, 0.6537, 0.2385], ["O", 0.278, 0.1694, 0.4227], ["O", 0.0685, 0.2509, 0.0697], ["Sr", 0.7036, 0.3392, 0.2725], ["Sr", 0.8297, 0.9761, 0.859], ["Nb", 0.5672, 0.1345, 0.7462], ["O", 0.0208, 0.5958, 0.5933], ["Sr", 0.3505, 0.0271, 0.5611], ["O", 0.0119, 0.0546, 0.2871], ["O", 0.9373, 0.1144, 0.5273], ["Sr", 0.3928, 0.3539, 0.8432]]}, "structure_after_r2scan": {"lattice_angstrom": [[11.626, -0.126, 0.065], [-0.126, 11.992, -0.094], [0.065, -0.094, 12.054]], "sites_fractional": [["O", 0.2812, 0.2035, 0.9324], ["Nb", 0.0973, 0.8536, 0.9894], ["O", 0.5085, 0.6724, 0.4194], ["O", 0.2504, 0.4072, 0.9942], ["O", 0.5162, 0.0201, 0.1208], ["O", 0.2229, 0.399, 0.7106], ["O", 0.9186, 0.7617, 0.2454], ["Sr", 0.9294, 0.9146, 0.3897], ["Sr", 0.3322, 0.3154, 0.5522], ["Sr", 0.1098, 0.2957, 0.8484], ["O", 0.5556, 0.0326, 0.6197], ["O", 0.7344, 0.0316, 0.041], ["Sr", 0.1413, 0.8176, 0.7084], ["Nb", 0.5262, 0.5224, 0.4518], ["Sr", 0.6485, 0.4852, 0.7178], ["O", 0.593, 0.679, 0.68], ["O", 0.9444, 0.9206, 0.6902], ["Sr", 0.3026, 0.7534, 0.4312], ["O", 0.5253, 0.3431, 0.1309], ["Sr", 0.1555, 0.5743, 0.9351], ["Sr", 0.0554, 0.2184, 0.3932], ["O", 0.4341, 0.2098, 0.6872], ["O", 0.7237, 0.9125, 0.4346], ["O", 0.2577, 0.3504, 0.2051], ["O", 0.614, 0.1801, 0.3572], ["Sr", 0.2074, 0.0062, 0.2775], ["O", 0.4327, 0.4334, 0.3628], ["O", 0.8308, 0.423, 0.6676], ["Sr", 0.6063, 0.1872, 0.0268], ["O", 0.1562, 0.0284, 0.6363], ["Sr", 0.9412, 0.4173, 0.1272], ["Sr", 0.5852, 0.7004, 0.8756], ["Sr", 0.824, 0.2948, 0.8202], ["O", 0.681, 0.5007, 0.4169], ["O", 0.4859, 0.4689, 0.5918], ["O", 0.9824, 0.9552, 0.0073], ["Sr", 0.3486, 0.0139, 0.9754], ["O", 0.1133, 0.3967, 0.5075], ["Nb", 0.0045, 0.0591, 0.6586], ["O", 0.7214, 0.8306, 0.9496], ["O", 0.633, 0.8241, 0.1813], ["Nb", 0.1548, 0.5147, 0.6176], ["O", 0.9761, 0.1503, 0.7836], ["O", 0.2746, 0.5685, 0.526], ["Sr", 0.3859, 0.8047, 0.1727], ["O", 0.5332, 0.0576, 0.8704], ["Sr", 0.9173, 0.583, 0.7751], ["O", 0.0733, 0.7032, 0.0835], ["O", 0.9051, 0.3295, 0.3137], ["O", 0.0206, 0.748, 0.8862], ["O", 0.2121, 0.8849, 0.104], ["Sr", 0.3935, 0.4879, 0.1159], ["Sr", 0.5789, 0.8328, 0.5641], ["O", 0.3438, 0.8217, 0.6125], ["O", 0.3868, 0.9171, 0.3523], ["O", 0.7473, 0.5797, 0.8821], ["O", 0.4841, 0.8385, 0.9922], ["Sr", 0.3904, 0.6437, 0.6882], ["Sr", 0.726, 0.1092, 0.514], ["O", 0.1902, 0.6196, 0.7429], ["O", 0.7674, 0.5518, 0.1543], ["Sr", 0.4196, 0.2303, 0.2786], ["Sr", 0.8523, 0.6992, 0.0349], ["Sr", 0.2115, 0.4814, 0.3432], ["O", 0.2878, 0.1347, 0.1427], ["Nb", 0.0739, 0.7055, 0.246], ["Sr", 0.9116, 0.1184, 0.1254], ["O", 0.0314, 0.5669, 0.2991], ["Nb", 0.6199, 0.9099, 0.0537], ["O", 0.1175, 0.8137, 0.3563], ["Sr", 0.5785, 0.9865, 0.3124], ["Nb", 0.2242, 0.2604, 0.0748], ["Sr", 0.6631, 0.4541, 0.0111], ["O", 0.9958, 0.4529, 0.9047], ["Sr", 0.9029, 0.4599, 0.4775], ["O", 0.1987, 0.9013, 0.8796], ["O", 0.6042, 0.2887, 0.8328], ["O", 0.7328, 0.1313, 0.7253], ["O", 0.4749, 0.5321, 0.9233], ["O", 0.7879, 0.2926, 0.0573], ["Sr", 0.7279, 0.6849, 0.2974], ["O", 0.2507, 0.6543, 0.2391], ["O", 0.2752, 0.1694, 0.4231], ["O", 0.066, 0.2475, 0.0615], ["Sr", 0.7027, 0.3406, 0.2675], ["Sr", 0.8307, 0.9762, 0.8636], ["Nb", 0.5677, 0.1385, 0.746], ["O", 0.0196, 0.5924, 0.5927], ["Sr", 0.3515, 0.0269, 0.5558], ["O", 0.0094, 0.0579, 0.2843], ["O", 0.9403, 0.1046, 0.5261], ["Sr", 0.3959, 0.3557, 0.8442]]}, "run_times": ["r²SCAN and HSE06 on the channel's crystal in our DFT code (8 atoms): 8 s on 16 vCPUs (Intel Xeon).", "melt and quench of the insulator on the channel with PET-MAD, 10 runs (272 atoms): 1,213 to 1,842 s each on 16 vCPUs (AMD EPYC).", "r²SCAN relaxation of the stack in our DFT code, 10 runs (368 atoms): 256 to 598 s each on 16 vCPUs (AMD EPYC, Intel Xeon).", "melt, quench and vibrations of the glass with PET-MAD, on its energy's gradient, 6 runs (92 atoms): 2,412 to 2,816 s each on 4 vCPUs (AMD EPYC).", "r²SCAN relaxation of the glass in our DFT code, 6 runs (92 atoms): 139 to 816 s each on 16 vCPUs (AMD EPYC, Intel Xeon).", "levels of the glass in our DFT code, once with HSE06 and twice with dielectric-dependent PBE0, 6 runs (92 atoms): 208 to 724 s each on 16 vCPUs (AMD EPYC, Intel Xeon)."]}